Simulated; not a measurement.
{"formula": "ScRhZn", "space_group": "Cmcm", "property": "plasma frequency and Fermi velocity", "method": {"name": "r²SCAN", "program": "The DFT code and BoltzTraP2 26.3.1", "known_error": "In our tests on 28 metals, its plasma frequencies missed the measured ones by 13% in the median and were mostly too high, most of all in the magnets Fe and FeSn, at 1.7 and 2.6 times the measured."}, "notes": ["BoltzTraP2 interpolated the bands from 2444 irreducible k-points. The sums over the Fermi surface are at 300 K, without spin–orbit coupling. The plasma frequency is Drude's, unscreened. All electrons are taken to have one mean free path λ, which isn't calculated. Correlations that make electrons heavier are left out."], "values": {"plasma_frequency_eV": 4.62, "rms_fermi_velocity_1e5_m_per_s": 4.99, "resistivity_times_mean_free_path_1e-16_ohm_m2": 12.4, "lowest_plasma_frequency_eV": 3.81, "highest_plasma_frequency_eV": 5.14, "resistivity_times_mean_free_path_along_best_axis_1e-16_ohm_m2": 10.7, "resistivity_times_mean_free_path_along_worst_axis_1e-16_ohm_m2": 17.1}, "structure": {"cell": {"a": 4.133, "b": 9.072, "c": 5.287}, "sites": [["Sc", "4c", 0, 0.2902, 0.25], ["Rh", "4c", 0, 0.592, 0.25], ["Zn", "4a", 0, 0, 0]], "relaxed_in": "r²SCAN", "starting_structure": "a calculated one, made by putting other elements into a structure from the Materials Project or the Crystallography Open Database and relaxing it with the learned potential PET-OMat"}, "ground_state": {"method": "r²SCAN", "program": "dft", "energy_above_hull_meV_per_atom": 53, "magnetic_order": "none"}, "notes_on_the_results": {"notes": ["The plasma frequency is 5.14 eV along a, 4.82 along c and 3.81 along b, with a root mean square of 4.62. On their own k-mesh, these sums have 0.54 states per eV and atom at the Fermi level.", "The resistivity times λ is 10.7 × 10⁻¹⁶ Ω m² along c, 11.0 along a and 17.1 along b, with a harmonic mean of 12.4."]}, "run_times": {"this_property": ["r²SCAN single point with band energies (6 atoms, 480 k-points, bands at 136 k-points): 15 s on 4 vCPUs (AMD EPYC).", "r²SCAN single point with band energies, 7 runs (6 atoms, 480 k-points): from 8 s (bands at 320 k-points) to 21 s (bands at 1,222 k-points) on 16 vCPUs (AMD EPYC), summing to 89 s.", "BoltzTraP2, band interpolation and Boltzmann transport, 4 runs (6 atoms, 5 bands): from 5 s (136 irreducible k-points) to 33 s (2,444 irreducible k-points) on 4 vCPUs (AMD EPYC), summing to 51 s.", "Together these used 28 vCPU-minutes."]}}